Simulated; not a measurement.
{"formula": "MgCdTe2", "space_group": "Pmc2_1", "property": "Seebeck coefficient against doping and temperature", "of": {"carriers": "holes"}, "method": {"name": "Boltzmann equation at a constant relaxation time, on HSE06's bands with spin–orbit coupling, as our own script fitted them to its levels and r²SCAN's", "program": "The DFT code and BoltzTraP2 26.3.1"}, "notes": ["BoltzTraP2 interpolated the bands from 123 k-points that symmetry leaves distinct, and misses further points near the edges by about 2 meV.", "Each mass is that of one parabolic band with as many holes and the same conductivity or Seebeck coefficient.", "The values without an axis are for grains of all orientations side by side.", "While one sign of carrier conducts, the coefficient depends on how the relaxation time changes with energy, and not on its length. The second set of values has scattering in proportion to the density of states, which in doped crystals missed measurements by more, nearly always falling short, and sometimes had the wrong sign.", "The highest power factor is sought among the dopings of 10¹⁷ to 10²¹ per cm³ that give the coefficient the carriers' own sign, and leave the Fermi level within 0.5 eV of the gap.", "Doping only moves the Fermi level in the static crystal's bands, which is crude at 10²¹ per cm³. Phonon drag and polarons are left out, and whether the crystal can be so doped or so heated isn't calculated.", "The remaining notes are on the crystal's structure and ground state.", "The gap in r²SCAN+rVV10 is typically 20 to 30% too narrow, by our tests.", "With spin–orbit coupling a gap in r²SCAN+rVV10 is usually too narrow, so it needn't be nearer the real one than the gap without."], "caution": "Some of these results are doubtful; see the notes after them.", "structure": {"cell": {"a": 4.588, "b": 7.908, "c": 7.498}, "sites": [["Mg", "2a", 0, 0.1665, 0], ["Cd", "2b", 0.5, 0.3332, 0.4986], ["Te", "2a", 0, 0.1639, 0.6283], ["Te", "2b", 0.5, 0.3293, 0.1211]], "relaxed_in": "r²SCAN+rVV10", "starting_structure": "a calculated one from the Alexandria database"}, "values": {"net_doping_per_cm3": [1e+18, 1e+19, 1e+20, 1e+21], "seebeck_coefficient_microvolt_per_K": {"300 K": [497, 305, 139, 36], "600 K": [602, 405, 216, 69], "900 K": [656, 458, 265, 98]}, "seebeck_coefficient_with_scattering_by_density_of_states_microvolt_per_K": {"300 K": [399, 216, 94, 16], "600 K": [530, 335, 161, 36], "900 K": [593, 396, 208, 54]}, "seebeck_coefficient_by_axis_microvolt_per_K": {"a": {"300 K": [483, 293, 134, 38], "600 K": [597, 400, 214, 74], "900 K": [657, 459, 267, 106]}, "b": {"300 K": [488, 297, 136, 33], "600 K": [597, 400, 212, 64], "900 K": [651, 453, 260, 90]}, "c": {"300 K": [528, 332, 146, 35], "600 K": [612, 414, 221, 68], "900 K": [661, 463, 267, 96]}}, "conductivity_over_relaxation_time_1e18_per_ohm_m_s": {"300 K": [0.034, 0.33, 3.2, 29], "600 K": [0.032, 0.32, 3.1, 28], "900 K": [0.03, 0.3, 3.0, 27]}, "conductivity_over_relaxation_time_by_axis_1e18_per_ohm_m_s": {"a": {"300 K": [0.038, 0.37, 3.3, 30], "600 K": [0.033, 0.33, 3.2, 29], "900 K": [0.031, 0.31, 3.1, 28]}, "b": {"300 K": [0.035, 0.35, 3.2, 27], "600 K": [0.032, 0.31, 3.1, 26], "900 K": [0.029, 0.29, 2.9, 25]}, "c": {"300 K": [0.028, 0.28, 3.1, 30], "600 K": [0.031, 0.31, 3.1, 29], "900 K": [0.03, 0.3, 3.0, 27]}}, "fermi_level_below_the_valence_band_top_eV": {"300 K": [-0.08, -0.01, 0.07, 0.3], "600 K": [-0.22, -0.1, 0.04, 0.29], "900 K": [-0.39, -0.21, -0.01, 0.28]}, "conductivity_mass_in_electron_masses": {"300 K": [0.83, 0.85, 0.88, 0.98], "600 K": [0.89, 0.89, 0.9, 1.0], "900 K": [0.93, 0.93, 0.94, 1.1]}, "seebeck_mass_in_electron_masses": {"300 K": [1.0, 1.1, 1.2, 1.2], "600 K": [1.2, 1.2, 1.2, 1.2], "900 K": [1.2, 1.2, 1.2, 1.2]}, "highest_power_factor_over_relaxation_time_1e10_W_per_m_K2_s": {"300 K": 6.2, "600 K": 17, "900 K": 29}, "doping_at_that_power_factor_per_cm3": {"300 K": 1e+20, "600 K": 3e+20, "900 K": 5e+20}, "seebeck_coefficient_at_that_power_factor_microvolt_per_K": {"300 K": 124, "600 K": 138, "900 K": 147}, "gap_of_these_bands_eV": 2.14}, "ground_state": {"method": "r²SCAN+rVV10", "program": "dft", "energy_above_hull_meV_per_atom": 4, "magnetic_order": "none"}, "notes_on_the_results": {"notes": ["The bands are r²SCAN's, corrected by a fit to HSE06's own levels at 39 k-points. Near the edges the fit misses a point that is left out of it by about 1 meV, on average.", "The bands have a gap of 2.14 eV, against a gap of 1.86 eV in r²SCAN with spin–orbit coupling.", "Within 0.3 eV of their top, the valence bands have maxima at Γ (one valley) and at Γ (one valley, 0.04 eV lower)."], "on_the_method": {"known_error": "In our only tests with gaps over 1 eV in r²SCAN, on three oxides and TiCoSb, whose gaps reach 2.2 eV, it fell short of all 14 measured coefficients, typically by a third."}}, "run_times": {"this_property": ["r²SCAN single point, 2 runs (8 atoms): 8 s (45 k-points) and 16 s (144 k-points) on 4 vCPUs (AMD EPYC).", "r²SCAN single point with band energies, 2 runs (8 atoms, 45 k-points): 9 s (bands at 4 k-points) and 16 s (bands at 48 k-points) on 4 vCPUs (AMD EPYC).", "r²SCAN+SOC single point with band energies, 6 runs (8 atoms, 45 k-points): from 12 s (bands at 9 k-points) to 29 s (bands at 60 k-points) on 16 vCPUs (AMD EPYC), summing to 1.8 min.", "Gaussian-process model of a hybrid's correction to the bands, 3 runs: 1 to 2 s each on 4 vCPUs (AMD EPYC), summing to 5 s.", "HSE06+SOC single point with band energies, 2 runs (8 atoms, 16 k-points, light settings): 3.8 min (bands at 12 k-points) and 4.8 min (bands at 18 k-points) on 16 vCPUs (AMD EPYC).", "BoltzTraP2, band interpolation and Boltzmann transport (8 atoms, 14 bands, 123 irreducible k-points): 16 s on 4 vCPUs (AMD EPYC).", "BoltzTraP2, band interpolation and search for valleys (8 atoms, 14 bands, 123 irreducible k-points): 9 s on 4 vCPUs (AMD EPYC).", "Together these used 2.9 vCPU-hours."]}}